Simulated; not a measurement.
{"formula": "Na3YPu2Te6", "space_group": "C2/m", "property": "orbital make-up of the electronic states", "method": {"name": "r²SCAN+rVV10, with Löwdin's projections of the states", "program": "our DFT code", "known_error": "In our tests on 61 crystals, our DFT code and VASP agreed within 0.05 eV on a centre and 1 point on a share nine times in ten, but another choice of orbitals often changes a share by 10 to 60% of itself, and typically moves a centre by 0.1 eV, or by 0.3 for an early metal's d and 0.7 for a metal's p."}, "notes": ["Our DFT code projects the states on free atoms' orbitals, made orthogonal by Löwdin's method, and our own script averages over energy, so counts and shares are approximate.", "A shell's centre is the mean energy of the middle 80% of its filled states, over all its element's atoms, and its marks are the means around their 10% and 90% points. Its count includes its share of the bonds, so a formally empty shell has one too.", "Energies are from the valence-band top, and states are counted down to −12 eV, or −17 for Y 4d, Pu 6d, Te 5s and Te 5p. A shell may have gaps between its marks, so its centre is a mean and needn't be a level. Weight in a distant band can pull a mark far out, and the centre too.", "In reality the 5f states of Pu are much changed by spin–orbit coupling and by correlation, which are left out, so their figures are only a rough guide.", "The shares of the highest filled and the lowest empty state are means over any states that are degenerate with them. Those within 0.3 eV can differ, since a flatter band nearby can outweigh that state.", "The rest of the states lies in shells that aren't named, such as most elements' outer s, or in no orbital, as between the atoms. Most metals' empty p shells aren't projected on, so their neighbours' counts and shares take in part of that weight.", "The d shells of Y and Pu are wide enough to take in part of the neighbours' states, so their weight in the filled states can be too high.", "These states are calculated without spin–orbit coupling, which would split Te 5p.", "The remaining notes are on the crystal's structure and ground state.", "A partly filled 5f shell has several states in r²SCAN, and a calculation can end in one that is up to 0.1 eV per atom above the lowest, with another gap and another ranking of the magnetic orders.", "With moments on an open 5f shell, the gap in r²SCAN+rVV10 was typically one to two thirds of HSE06's in our tests, both without spin–orbit coupling, which may narrow them.", "r²SCAN+rVV10 can choose the wrong magnetic order, or give one to a crystal that really has none."], "caution": "The crystal's structure or ground state is in some doubt; see the notes after the results.", "structure": {"cell": {"a": 7.789, "b": 13.385, "c": 7.807, "beta": 109.24}, "sites": [["Na", "2a", 0, 0, 0], ["Na", "4g", 0, 0.3322, 0], ["Y", "2d", 0, 0.5, 0.5], ["Pu", "4h", 0, 0.1667, 0.5], ["Te", "4i", 0.2509, 0, 0.7377], ["Te", "8j", 0.2429, 0.3358, 0.7384]], "relaxed_in": "r²SCAN+rVV10", "starting_structure": "a calculated one from the Alexandria database"}, "values": {"filled_shells": {"Y 4d": {"electrons_per_atom": 1.8, "centre_eV": null, "lower_mark_eV": null, "upper_mark_eV": -1.3}, "Pu 6d": {"electrons_per_atom": 2.1, "centre_eV": null, "lower_mark_eV": null, "upper_mark_eV": -1.5}, "Pu 5f": {"electrons_per_atom": 5.3, "centre_eV": -0.77, "lower_mark_eV": -1.8, "upper_mark_eV": -0.2}, "Te 5s": {"electrons_per_atom": 1.7, "centre_eV": -10.45, "lower_mark_eV": -10.8, "upper_mark_eV": -9.7}, "Te 5p": {"electrons_per_atom": 4.7, "centre_eV": -2.03, "lower_mark_eV": -3.2, "upper_mark_eV": -1.0}}, "shares_within_0.3_eV_of_the_valence_band_top_percent": {"Pu 5f": 88, "Te 5p": 11, "Pu 6d": 1, "the rest": 1}, "shares_within_0.3_eV_of_the_conduction_band_bottom_percent": {"Pu 5f": 87, "Te 5p": 8, "Pu 6d": 2, "Y 4d": 2, "the rest": 1}, "shares_of_the_highest_filled_state_percent": {"Te 5p": 67, "Pu 5f": 31, "Pu 6d": 1, "the rest": 1}, "shares_of_the_lowest_empty_state_percent": {"Pu 5f": 92, "Y 4d": 3, "Te 5p": 2, "Pu 6d": 2, "the rest": 1}}, "ground_state": {"method": "r²SCAN+rVV10", "program": "our DFT code", "energy_above_hull_meV_per_atom": 0, "magnetic_order": "antiferromagnetic"}, "notes_on_the_results": {"notes": ["Part of Y 4d lies far down, among the s bands, which pull its lower mark down to −8.6 eV, and can pull its centre too, which comes out at −2.63 eV, so neither is given as a value.", "Part of Pu 6d lies far down, among the s bands, which pull its lower mark down to −10.5 eV, and can pull its centre too, which comes out at −3.56 eV, so neither is given as a value.", "The remaining notes are on the crystal's structure and ground state.", "The ground state's moments on plutonium are the spins alone, without the orbital moments that spin–orbit coupling brings. The real moments on plutonium, and their order, may be quite different, or they may vanish.", "The ground state's band edges weren't searched for again with spin–orbit coupling, so its gap with that may be too wide."]}, "run_times": {"this_property": ["Our DFT code, r²SCAN+rVV10 single point with density of states (24 atoms, 36 k-points, 288-point k-mesh for the density of states, spin-polarised): 7.0 min on 16 vCPUs (Intel Xeon)."]}}